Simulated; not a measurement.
{"formula": "Nb2SiTe4", "space_group": "P2_1/c", "property": "point defect", "of": {"defect": "As on Te's site", "site": ["Te", "4e", 0.3845, 0.5176, 0.6188]}, "method": {"name": "HSE06 supercell at one k-point, with the atoms held where r²SCAN+rVV10 left them after a search in PBEsol, and corrected for its size", "program": "VASP 6.6.1, with our DFT code for the band gap and the permittivities, our DFT code for the step to the valence-band top, and pydefect 0.10.1 for the correction", "known_error": "Only two deep acceptors' levels were checked, which were 0.06 and 0.13 eV deeper than measured. Any check of this hybrid's levels against measurement, here or in the notes, used r²SCAN's step from the supercell's highest filled level to the valence-band top. None was repeated with the hybrid's own step, which is used here. That step is calculated in our DFT code, and is taken to be the same in VASP."}, "notes": ["Only the nearest neighbours are listed, so longer bonds may be left out."], "caution": "Some of these results are doubtful; see the notes after them.", "values": {"host_band_gap_eV": 0.38, "stable_charges": [0, -1], "transition_levels": [{"charges": "0/-1", "above_valence_band_eV": 0.06, "below_conduction_band_eV": 0.31}]}, "structure": {"cell": {"a": 6.36, "b": 7.924, "c": 15.003, "beta": 106.88}, "sites": [["Nb", "4e", 0.1466, 0.0367, 0.2497], ["Nb", "4e", 0.3536, 0.7124, 0.2501], ["Si", "4e", 0.2499, 0.1255, 0.7503], ["Te", "4e", 0.0631, 0.2347, 0.881], ["Te", "4e", 0.1156, 0.733, 0.8808], ["Te", "4e", 0.3845, 0.5176, 0.6188], ["Te", "4e", 0.4362, 0.017, 0.6193]], "relaxed_in": "r²SCAN+rVV10", "starting_structure": "a calculated one from the Materials Project"}, "ground_state": {"method": "r²SCAN+rVV10", "program": "our DFT code", "energy_above_hull_meV_per_atom": 0, "magnetic_order": "none"}, "notes_on_the_results": {"notes": ["Charges from +1 to −1 were calculated, in a supercell of 56 atoms whose images lie 10.2 Å apart. There, at one mean-value k-point, away from Γ, VASP relaxed ten defect structures with PBEsol, and then, with r²SCAN+rVV10, the best at each charge that the defect held. A relaxation stops, often at its first step in the second functional, once it is predicted to gain under 4 meV more in the first or 8 meV in the second, and that gain is counted. One that runs out of steps may have up to 50 meV left. The size correction (after Kumagai and Oba) uses a static permittivity of 9 to 23 by axis, from our DFT code's perturbation theory with r²SCAN. That functional gives this crystal a direct gap of only 0.41 eV, so the permittivity is a rough one, from a coarse k-mesh that avoids the points of high symmetry. Of three sites it is on the one that is lowest at a charge of −1, by 0.00 and 0.01 eV in PBEsol. Its other charges were started only there, and on another site its levels may differ. Of the four sites that Te has, only three were calculated.", "VASP then ran HSE06 on three of the defect's structures and on the perfect cell, with the atoms held. Those are the states that were stable in r²SCAN or might become so, and the hybrid hasn't tested any other charge. The valence-band top is the perfect cell's highest level, moved by HSE06's own step from its k-point to the true top, and the gap of 0.4 eV is HSE06's by our DFT code. These values leave out spin–orbit coupling, which hardly changes the ground state's gap. The step from the perfect cell's highest filled level to the valence-band top is 0.38 eV, by two HSE06 runs in our DFT code on r²SCAN+rVV10's structures: the perfect supercell at its one k-point, and the crystal's own cell on a k-mesh. Having only one k-point shifts that level, usually downwards through the exact exchange, and counting the step from it cancels that error.", "As the Fermi level rises through the gap, the defect's charge goes from 0 to −1. (0/−1) lies 0.06 eV above the valence-band top and 0.31 eV below the conduction-band bottom. No positive state was found to be stable in the gap (though the crossing (+1/0) lies only 0.34 eV inside the valence band).", "Counting from the valence-band top, the study from r²SCAN+rVV10's energies, in the same gap, has (0/−1) at 0.09 eV.", "At a charge of −1, it has 1 Si at 2.46 Å and 3 Nb at 2.69 to 2.82 Å, where Te had 1 Si at 2.71 Å and 3 Nb at 2.84 to 2.95 Å. At a charge of 0, with one unpaired electron and 80% of the atoms' spin on seven Nb, it has 1 Si at 2.46 Å and 3 Nb at 2.67 to 2.80 Å, where Te had 1 Si at 2.71 Å and 3 Nb at 2.84 to 2.95 Å.", "The remaining notes are on the crystal's structure and ground state.", "The ground state's band edges weren't searched for again with spin–orbit coupling, so its gap with that may be too wide.", "In r²SCAN+rVV10, a gap as narrow as this crystal's is often half the real one, or less."]}, "run_times": {"this_property": ["Our DFT code, r²SCAN single point (28 atoms, 18 k-points): 20 s on 4 vCPUs (AMD EPYC).", "Our DFT code, r²SCAN single point (28 atoms, 60 k-points): 23 s on 16 vCPUs (AMD EPYC).", "Our DFT code, r²SCAN single point with band energies, 2 runs (28 atoms, 36 k-points): 29 s (bands at 26 k-points) and 50 s (bands at 92 k-points) on 16 vCPUs (AMD EPYC).", "Our DFT code, HSE06 single point with band energies, 3 runs (28 atoms, 16 k-points): from 5.5 min (bands at 3 k-points) to 8.8 min (bands at 9 k-points) on 32 vCPUs (AMD EPYC), summing to 23 min.", "Our DFT code, HSE06 single point (28 atoms, 16 k-points): 3.8 min on 32 vCPUs (AMD EPYC).", "Our DFT code, r²SCAN single point with band energies (28 atoms, 30 k-points, bands at 4 k-points): 14 s on 16 vCPUs (AMD EPYC).", "Our DFT code, r²SCAN DFPT permittivity and Born charges with their ground state (28 atoms, 18 k-points): 17 min on 16 vCPUs (AMD EPYC).", "Our DFT code, r²SCAN DFPT Γ-point phonons with their ground state (28 atoms, 18 k-points): 2.8 h on 16 vCPUs (AMD EPYC).", "pydefect, finite-size charge corrections, 12 runs: 2 to 4 s each on 4 vCPUs, summing to 37 s.", "Our DFT code, HSE06 single point of the perfect supercell for the step to the valence-band top (56 atoms, 1 k-point): 58 s on 16 vCPUs (Intel Xeon).", "Our DFT code, HSE06 single point with band edges for the step to the valence-band top (28 atoms, 32 k-points): 1.8 min on 16 vCPUs (Intel Xeon).", "Its runs, timed or not, include those on the perfect crystal, and the semilocal search for the defect's structures."]}}